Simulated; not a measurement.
{"series": "Wet etching by peracetic acid, as an oxidant, with 3 further water molecules: Ge–H, with F or GeH₃ on the centre", "what_changes": "the number of GeH₃ groups on the centre", "about": "These values are gathered from the members' own records, and the series may have further members that aren't given here. A pair of members is compared in the methods that have both. The methods disagree on it if two put it in opposite orders, each by more than any stated margin, and it's otherwise too close to tell if one is within that margin. Signs are counted likewise. A percentage is null where the mean size is within the margin. Agreement between methods doesn't show that they're right.", "quantities": [{"quantity": "the free-energy barrier at 25 °C, in kJ/mol, as the largest rise from the separate reactants, their complex or an intermediate", "methods_and_checks": ["Each cluster is a free molecule, whose name gives the bond that breaks after a dash, or as atoms 1 and 2 of its SMILES, and one step's rate isn't a film's etch rate. The functionals' values are def2-TZVPD single points by PySCF 2.15.1, in SMD water unless another continuum is named, on B3LYP-D4's structures, which a learned potential proposed, and with B3LYP-D4's vibrations. Any CCSD(T) is Psi4 1.11's DLPNO, with MP2's correction to the basis limit and ωB97M-V's solvation. The separate reactants are the cluster alone, and the etchant with its waters, each at 1 mol/L but for water, which is pure. Every method's barrier is along the path whose top is the lowest found by ωB97M-V, though it may start from a minimum beside that path, and every method's highest free energy is on that same path, which needn't be the lowest by the other methods. These calculations missed their check against measurements. ωB97M-V's barriers are 13 kJ/mol (17%) off on average for molecules in water, and order 49 of 53 clearly different pairs rightly, but its differences are about as far off as the measured ones are large. Against films' etch rates it's 27 kJ/mol (30%) off for Si, Ge and their compounds, and 44 (54%) too low for metals' oxides. It orders only 24 of 35 clear pairs of films rightly, and wrongly makes nitride faster than silica in dilute HF, and Ge slower than Si in H₂O₂.", "In our oxidations by peroxides, ωB97M-V is on average 14 kJ/mol (about 12% of the barrier) above CCSD(T) at 100 highest saddles whose O–O is over 1.7 Å, by up to 49, but on average level with it at 292 shorter ones. So a barrier with a long O–O is probably too high, and its choice between two mechanisms with unlike O–O lengths is unreliable.", "The products' complex is the lowest oxidised form that was found, which may lie further steps beyond the last saddle."], "members": [{"member": "GeF₃–H", "note": "Oxidation in several steps.", "ωB97M-V": 108.2, "PBE0-D3(BJ)": 91.4, "r²SCAN-D4": 51.6, "LC-ωPBE-D3(BJ)": 130.0, "ωB97M-V in C-PCM": 110.4}, {"member": "Ge(GeH₃)F₂–H", "note": "Oxidation in several steps.", "ωB97M-V": 126.8, "PBE0-D3(BJ)": 105.7, "r²SCAN-D4": 68.6, "LC-ωPBE-D3(BJ)": 147.0, "ωB97M-V in C-PCM": 131.1}, {"member": "Ge(GeH₃)₂F–H", "note": "Oxidation in several steps. Its record lists a doubt.", "ωB97M-V": 124.8, "PBE0-D3(BJ)": 99.1, "r²SCAN-D4": 61.1, "LC-ωPBE-D3(BJ)": 147.1, "ωB97M-V in C-PCM": 130.9}, {"member": "Ge(GeH₃)₃–H", "note": "Oxidation in one step. Its record lists a doubt.", "ωB97M-V": 117.7, "PBE0-D3(BJ)": 89.2, "r²SCAN-D4": 58.3, "LC-ωPBE-D3(BJ)": 135.0, "ωB97M-V in C-PCM": 137.2}], "agreement": {"margin": 4.0, "all methods": {"on_each_member's_sign": {"agree": 4, "disagree": 0}, "on_each_pair's_order": {"agree": 2, "disagree": 2, "too_close_to_tell": 2}}, "PBE0-D3(BJ) against ωB97M-V": {"on_each_member's_sign": {"agree": 4, "disagree": 0}, "on_each_pair's_order": {"agree": 4, "disagree": 0, "too_close_to_tell": 2}, "mean_difference": -23.0, "mean_absolute_difference_as_percent_of_the_mean_size": 19.3, "mean_absolute_difference_in_changes_between_members_as_percent_of_their_mean_size": 63.1}, "r²SCAN-D4 against ωB97M-V": {"on_each_member's_sign": {"agree": 4, "disagree": 0}, "on_each_pair's_order": {"agree": 4, "disagree": 0, "too_close_to_tell": 2}, "mean_difference": -59.5, "mean_absolute_difference_as_percent_of_the_mean_size": 49.8, "mean_absolute_difference_in_changes_between_members_as_percent_of_their_mean_size": 35.8}, "LC-ωPBE-D3(BJ) against ωB97M-V": {"on_each_member's_sign": {"agree": 4, "disagree": 0}, "on_each_pair's_order": {"agree": 5, "disagree": 0, "too_close_to_tell": 1}, "mean_difference": 20.4, "mean_absolute_difference_as_percent_of_the_mean_size": 17.1, "mean_absolute_difference_in_changes_between_members_as_percent_of_their_mean_size": 26.4}, "ωB97M-V in C-PCM against ωB97M-V": {"on_each_member's_sign": {"agree": 4, "disagree": 0}, "on_each_pair's_order": {"agree": 3, "disagree": 2, "too_close_to_tell": 1}, "mean_difference": 8.02, "mean_absolute_difference_as_percent_of_the_mean_size": 6.7, "mean_absolute_difference_in_changes_between_members_as_percent_of_their_mean_size": 85.4}}}, {"quantity": "the path's highest free energy above the separate reactants at 25 °C, in kJ/mol", "methods_and_checks": ["Each cluster is a free molecule, whose name gives the bond that breaks after a dash, or as atoms 1 and 2 of its SMILES, and one step's rate isn't a film's etch rate. The functionals' values are def2-TZVPD single points by PySCF 2.15.1, in SMD water unless another continuum is named, on B3LYP-D4's structures, which a learned potential proposed, and with B3LYP-D4's vibrations. Any CCSD(T) is Psi4 1.11's DLPNO, with MP2's correction to the basis limit and ωB97M-V's solvation. The separate reactants are the cluster alone, and the etchant with its waters, each at 1 mol/L but for water, which is pure. Every method's barrier is along the path whose top is the lowest found by ωB97M-V, though it may start from a minimum beside that path, and every method's highest free energy is on that same path, which needn't be the lowest by the other methods. These calculations missed their check against measurements. ωB97M-V's barriers are 13 kJ/mol (17%) off on average for molecules in water, and order 49 of 53 clearly different pairs rightly, but its differences are about as far off as the measured ones are large. Against films' etch rates it's 27 kJ/mol (30%) off for Si, Ge and their compounds, and 44 (54%) too low for metals' oxides. It orders only 24 of 35 clear pairs of films rightly, and wrongly makes nitride faster than silica in dilute HF, and Ge slower than Si in H₂O₂.", "In our oxidations by peroxides, ωB97M-V is on average 14 kJ/mol (about 12% of the barrier) above CCSD(T) at 100 highest saddles whose O–O is over 1.7 Å, by up to 49, but on average level with it at 292 shorter ones. So a barrier with a long O–O is probably too high, and its choice between two mechanisms with unlike O–O lengths is unreliable.", "The products' complex is the lowest oxidised form that was found, which may lie further steps beyond the last saddle."], "members": [{"member": "GeF₃–H", "ωB97M-V": 108.2, "PBE0-D3(BJ)": 91.4, "r²SCAN-D4": 47.9, "LC-ωPBE-D3(BJ)": 130.0, "ωB97M-V in C-PCM": 110.4}, {"member": "Ge(GeH₃)F₂–H", "ωB97M-V": 126.8, "PBE0-D3(BJ)": 105.7, "r²SCAN-D4": 68.6, "LC-ωPBE-D3(BJ)": 147.0, "ωB97M-V in C-PCM": 131.1}, {"member": "Ge(GeH₃)₂F–H", "ωB97M-V": 124.8, "PBE0-D3(BJ)": 99.1, "r²SCAN-D4": 61.1, "LC-ωPBE-D3(BJ)": 147.1, "ωB97M-V in C-PCM": 130.9}, {"member": "Ge(GeH₃)₃–H", "ωB97M-V": 117.7, "PBE0-D3(BJ)": 89.2, "r²SCAN-D4": 58.3, "LC-ωPBE-D3(BJ)": 135.0, "ωB97M-V in C-PCM": 137.2}], "agreement": {"margin": 4.0, "all methods": {"on_each_member's_sign": {"agree": 4, "disagree": 0}, "on_each_pair's_order": {"agree": 2, "disagree": 2, "too_close_to_tell": 2}}, "PBE0-D3(BJ) against ωB97M-V": {"on_each_member's_sign": {"agree": 4, "disagree": 0}, "on_each_pair's_order": {"agree": 4, "disagree": 0, "too_close_to_tell": 2}, "mean_difference": -23.0, "mean_absolute_difference_as_percent_of_the_mean_size": 19.3, "mean_absolute_difference_in_changes_between_members_as_percent_of_their_mean_size": 63.1}, "r²SCAN-D4 against ωB97M-V": {"on_each_member's_sign": {"agree": 4, "disagree": 0}, "on_each_pair's_order": {"agree": 4, "disagree": 0, "too_close_to_tell": 2}, "mean_difference": -60.4, "mean_absolute_difference_as_percent_of_the_mean_size": 50.6, "mean_absolute_difference_in_changes_between_members_as_percent_of_their_mean_size": 27.7}, "LC-ωPBE-D3(BJ) against ωB97M-V": {"on_each_member's_sign": {"agree": 4, "disagree": 0}, "on_each_pair's_order": {"agree": 5, "disagree": 0, "too_close_to_tell": 1}, "mean_difference": 20.4, "mean_absolute_difference_as_percent_of_the_mean_size": 17.1, "mean_absolute_difference_in_changes_between_members_as_percent_of_their_mean_size": 26.4}, "ωB97M-V in C-PCM against ωB97M-V": {"on_each_member's_sign": {"agree": 4, "disagree": 0}, "on_each_pair's_order": {"agree": 3, "disagree": 2, "too_close_to_tell": 1}, "mean_difference": 8.02, "mean_absolute_difference_as_percent_of_the_mean_size": 6.7, "mean_absolute_difference_in_changes_between_members_as_percent_of_their_mean_size": 85.4}}}, {"quantity": "the free energy of the whole reaction with the neutral reagent, between separate molecules with no explicit water at 25 °C, in kJ/mol", "methods_and_checks": ["Each cluster is a free molecule, whose name gives the bond that breaks after a dash, or as atoms 1 and 2 of its SMILES, and one step's rate isn't a film's etch rate. The functionals' values are def2-TZVPD single points by PySCF 2.15.1, in SMD water unless another continuum is named, on B3LYP-D4's structures, which a learned potential proposed, and with B3LYP-D4's vibrations. Any CCSD(T) is Psi4 1.11's DLPNO, with MP2's correction to the basis limit and ωB97M-V's solvation. The separate reactants are the cluster alone, and the etchant with its waters, each at 1 mol/L but for water, which is pure.", "Against eight measured equilibria, ωB97M-V's net reactions are 28 kJ/mol (109%) too favourable for the four in which HF replaces a borate's OH, and 6 (47%) off on average for the rest."], "members": [{"member": "GeF₃–H", "ωB97M-V": -352.1, "PBE0-D3(BJ)": -347.3, "r²SCAN-D4": -344.0, "LC-ωPBE-D3(BJ)": -355.4, "CCSD(T)": -362.5, "ωB97M-V in C-PCM": -351.8}, {"member": "Ge(GeH₃)F₂–H", "ωB97M-V": -389.4, "PBE0-D3(BJ)": -382.1, "r²SCAN-D4": -378.7, "LC-ωPBE-D3(BJ)": -390.3, "CCSD(T)": -397.7, "ωB97M-V in C-PCM": -381.7}, {"member": "Ge(GeH₃)₂F–H", "ωB97M-V": -379.3, "PBE0-D3(BJ)": -371.6, "r²SCAN-D4": -367.6, "LC-ωPBE-D3(BJ)": -380.1, "CCSD(T)": -386.2, "ωB97M-V in C-PCM": -370.1}, {"member": "Ge(GeH₃)₃–H", "ωB97M-V": -351.7, "PBE0-D3(BJ)": -344.7, "r²SCAN-D4": -339.4, "LC-ωPBE-D3(BJ)": -352.5, "CCSD(T)": -358.4, "ωB97M-V in C-PCM": -341.2}], "agreement": {"margin": 4.0, "all methods": {"on_each_member's_sign": {"agree": 4, "disagree": 0}, "on_each_pair's_order": {"agree": 5, "disagree": 0, "too_close_to_tell": 1}}, "PBE0-D3(BJ) against ωB97M-V": {"on_each_member's_sign": {"agree": 4, "disagree": 0}, "on_each_pair's_order": {"agree": 5, "disagree": 0, "too_close_to_tell": 1}, "mean_difference": 6.7, "mean_absolute_difference_as_percent_of_the_mean_size": 1.8, "mean_absolute_difference_in_changes_between_members_as_percent_of_their_mean_size": 6.4}, "r²SCAN-D4 against ωB97M-V": {"on_each_member's_sign": {"agree": 4, "disagree": 0}, "on_each_pair's_order": {"agree": 5, "disagree": 0, "too_close_to_tell": 1}, "mean_difference": 10.7, "mean_absolute_difference_as_percent_of_the_mean_size": 2.9, "mean_absolute_difference_in_changes_between_members_as_percent_of_their_mean_size": 9.7}, "LC-ωPBE-D3(BJ) against ωB97M-V": {"on_each_member's_sign": {"agree": 4, "disagree": 0}, "on_each_pair's_order": {"agree": 5, "disagree": 0, "too_close_to_tell": 1}, "mean_difference": -1.45, "mean_absolute_difference_as_percent_of_the_mean_size": 0.4, "mean_absolute_difference_in_changes_between_members_as_percent_of_their_mean_size": 5.4}, "CCSD(T) against ωB97M-V": {"on_each_member's_sign": {"agree": 4, "disagree": 0}, "on_each_pair's_order": {"agree": 5, "disagree": 0, "too_close_to_tell": 1}, "mean_difference": -8.07, "mean_absolute_difference_as_percent_of_the_mean_size": 2.2, "mean_absolute_difference_in_changes_between_members_as_percent_of_their_mean_size": 8.9}, "ωB97M-V in C-PCM against ωB97M-V": {"on_each_member's_sign": {"agree": 4, "disagree": 0}, "on_each_pair's_order": {"agree": 5, "disagree": 0, "too_close_to_tell": 1}, "mean_difference": 6.92, "mean_absolute_difference_as_percent_of_the_mean_size": 1.9, "mean_absolute_difference_in_changes_between_members_as_percent_of_their_mean_size": 22.9}}}]}